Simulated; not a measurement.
{"formula": "Li2CdGeO4", "space_group": "Pmn2_1", "property": "electronic permittivity and Born charges", "method": {"name": "HSE06 perturbation theory, with the ions held, on the structure from r²SCAN", "program": "dft", "known_error": "In our tests of HSE06 on 19 crystals without moments, the electronic permittivity was typically 2% from the measured one, and at worst 35% too low."}, "notes": ["Those differ slightly, which adds to the error of any difference between the runs, and can by itself fail a check.", "The indices and the reflectance, at normal incidence, hold well below the gap and above the vibrations, and the polarisability is by Clausius and Mossotti's relation. A single permittivity is a mean over directions, and the single index and the reflectance follow from the mean electronic permittivity. The principal indices are listed lowest first, and the birefringence is their spread.", "Tensors have x along a and y in the plane of a and b, and a Born tensor is that of the atom at its site's listed position, with a row for each direction of the field. An element's sites are numbered in the structure's order.", "The structure's stability wasn't tested in HSE06.", "The remaining notes are on the crystal's structure and ground state.", "The gap in r²SCAN is typically 20 to 30% too narrow, by our tests."], "caution": "Some of these results are doubtful; see the notes after them.", "values": {"electronic_permittivity": 3.13, "refractive_index": 1.77, "principal_refractive_indices": [1.728, 1.781, 1.797], "birefringence": 0.068, "reflectance_below_the_gap": 0.077, "electronic_polarisability_Å3_per_formula_unit": 9.2, "electronic_permittivity_tensor": [[3.23, 0, 0], [0, 2.99, 0], [0, 0, 3.17]], "born_charges_e": [{"site": "Li", "mean": 1.05, "tensor": [[0.97, -0.03, 0.03], [0, 1.12, -0.05], [-0.05, 0.08, 1.04]]}, {"site": "Cd", "mean": 2.25, "tensor": [[2.46, 0, 0], [0, 1.95, 0.03], [0, -0.21, 2.35]]}, {"site": "Ge", "mean": 3.0, "tensor": [[3.29, 0, 0], [0, 2.66, -0.13], [0, 0.34, 3.04]]}, {"site": "O1", "mean": -1.81, "tensor": [[-1.47, 0, 0], [0, -1.68, 0.14], [0, 0.07, -2.29]]}, {"site": "O2", "mean": -1.83, "tensor": [[-1.48, 0, 0], [0, -1.94, -0.23], [0, -0.35, -2.07]]}, {"site": "O3", "mean": -1.85, "tensor": [[-2.37, 0.2, -0.17], [0.12, -1.62, 0.17], [-0.13, 0.06, -1.56]]}]}, "structure": {"cell": {"a": 6.656, "b": 5.436, "c": 5.13}, "sites": [["Li", "4b", 0.25, 0.1705, 0], ["Cd", "2a", 0, 0.6834, 0.0039], ["Ge", "2a", 0, 0.3143, 0.4935], ["O", "2a", 0, 0.2957, 0.1507], ["O", "2a", 0, 0.6315, 0.5733], ["O", "4b", 0.2124, 0.1649, 0.6222]], "relaxed_in": "r²SCAN", "starting_structure": "a measured one from the Crystallography Open Database"}, "ground_state": {"method": "r²SCAN", "program": "dft", "energy_above_hull_meV_per_atom": 0, "magnetic_order": "none"}, "notes_on_the_results": {"notes": ["The field's k-mesh was a little too coarse. So HSE06's response is corrected by two thirds of the change that r²SCAN shows from that mesh to a converged one, since HSE06's electronic permittivity changed by about that share in our tests. Uncorrected, the mean electronic permittivity is 3.12."]}, "run_times": {"this_property": ["HSE06 single point (16 atoms, 3×3×3 k-mesh): 14 s on 16 vCPUs (AMD EPYC).", "HSE06 DFPT permittivity and Born charges with their ground state (16 atoms, 3×3×3 k-mesh): 12 min on 16 vCPUs (Intel Xeon).", "r²SCAN DFPT permittivity and Born charges with their ground state (16 atoms, 3×3×3 k-mesh): 2.2 min on 4 vCPUs (Intel Xeon Platinum 8259CL).", "r²SCAN DFPT permittivity and Born charges with their ground state (16 atoms, 54 k-points, further k-points of its own for the field's response): 42 s on 4 vCPUs (Intel Xeon 6975P-C).", "Together these used 3.5 vCPU-hours."]}}